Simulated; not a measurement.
{"formula": "Sc0.25V0.75N", "space_group": "Fm-3m", "property": "random alloy", "of": {"alloy": "Sc1-xVxN", "x": 0.75}, "method": {"name": "r²SCAN on a special quasirandom cell of 64 atoms, at 0 K and without the entropy of mixing", "program": "The DFT code, and icet 4.0 for the arrangement", "known_error": "We have no test on such alloys, and in our tests on six alloys of two metals, the mixing energy missed the measured or fitted one by 17 meV per atom on average, and by 48 in Cu–Au."}, "notes": ["The cell's spins were started in the antiferromagnetic order that was found for VN. No other start was tried, so a lower state may exist, and a real alloy's spins may be disordered. The mixing energy is taken from each end member's own lowest state, which for ScN has no moments.", "In our tests on metals, r²SCAN made strong magnets' moments 14% too large on average, and gave moments to many that have no magnetic order, which can also shift a mixing energy.", "Without a U, r²SCAN's gap in a compound with moments on an open d shell can be several times too narrow, or missing.", "The distances are means over each shared site's 6 nearest atoms.", "The formation energy is relative to hcp Sc (ferromagnetic in r²SCAN, unlike the real metal; the moments lower it by about 40 meV per atom), bcc V and N₂ molecules.", "Our list of phases has no other structure of this formula, so none was compared."], "caution": "Some of these results are doubtful; see the notes after them.", "values": {"mixing_energy_meV_per_atom": 21.9, "interaction_parameter_eV_per_shared_site": 0.233, "formation_energy_eV_per_atom": -1.44, "net_spin_moment_μB_per_atom": null, "mean_sizes_of_spin_moments_in_atomic_spheres_μB": {"V": 1.11}, "density_g_per_cm3": 5.55, "volume_Å3_per_atom": 9.49, "volume_above_vegards_law_percent": -0.1, "mean_nearest_neighbour_distances_Å": {"Sc–N": 2.16, "V–N": 2.1}}, "structure": {"cell": {"a": 4.234}, "sites": [[{"Sc": 0.25, "V": 0.75}, "4a", 0, 0, 0], ["N", "4b", 0.5, 0.5, 0.5]], "relaxed_in": "r²SCAN", "starting_structure": "one between the relaxed ScN and VN, both begun in the structure of ScN, which is a measured one from the Crystallography Open Database"}, "ground_state": {"method": "r²SCAN", "program": "dft", "energy_above_hull_meV_per_atom": 121}, "notes_on_the_results": {"notes": ["The cell has no gap in r²SCAN, so HSE06 wasn't run.", "By a learned potential, VN would distort in this structure and gain 23 meV per atom. Its energy and volume leave that out, while the alloy's cell was free to distort, so the mixing energy may be too low, and the departure from Vegard's law may be the distortion's.", "Among measured and predicted phases the hull is of VN (P-6m2) and ScN (Fm-3m), and lies 99 meV per atom below the end members in this structure, from which the mixing energy is taken.", "The mixing energy takes the end members on the cell's own k-points, and would be 21.7 meV per atom with them on their usual meshes. In our tests on small cells of metals, the k-points left errors of up to 4 meV per atom in the mixing energy.", "The structure is the supercell's average, in ScN's symmetry, and the atoms lie up to 0.09 Å from its sites. A learned potential took the relaxation's first steps, and DFT finished it.", "The cell's net moment of 0.01 μB per atom doesn't count as a value, since it may depend on this one arrangement, and on how its spins were started."]}, "run_times": {"this_property": ["r²SCAN single point, 17 runs: from 1 s (2 atoms, 7×7×7 k-mesh, spin-polarised) to 25 s (2 atoms, 4,800 k-points) on 4 vCPUs, summing to 2.1 min.", "r²SCAN single point, 5 runs (spin-polarised): from 14 s (8 atoms, 1,024 k-points, light settings) to 22 min (64 atoms, 150 k-points) on 16 vCPUs, summing to 24 min.", "r²SCAN relaxation, 7 runs: from 2 s (2 atoms, 9×9×9 k-mesh, 4 steps) to 36 s (2 atoms, 23×23×23 k-mesh, spin-polarised, 5 steps) on 4 vCPUs, summing to 2.7 min.", "r²SCAN relaxation, 6 runs (spin-polarised): from 10 s (8 atoms, 600 k-points, 6 steps) to 19 min (64 atoms, 72 k-points, 5 steps) on 16 vCPUs (AMD EPYC), summing to 22 min.", "r²SCAN single point with band energies, 2 runs (2 atoms, 10×10×10 k-mesh): 1 s (bands at 12 k-points) and 2 s (bands at 177 k-points) on 4 vCPUs (Intel Xeon).", "r²SCAN single point with band energies (4 atoms, 6,912 k-points, bands at 499 k-points, spin-polarised): 19 s on 16 vCPUs (Intel Xeon).", "The learned potential PET-OMat, first guess at the structure, which DFT may not use (2 atoms): 7 s on 4 vCPUs (AMD EPYC).", "r²SCAN relaxation, with its SCF unconverged (2 atoms, 17×17×17 k-mesh, spin-polarised, 4 steps): 58 s on 4 vCPUs (AMD EPYC).", "r²SCAN relaxation, with its SCF unconverged (64 atoms, 72 k-points, spin-polarised): 43 min on 16 vCPUs (Intel Xeon).", "The learned potential PET-OMat, relaxations of the shaken end members, with the choice of their supercell (64 atoms): 34 s on 4 vCPUs (AMD EPYC).", "icet and the learned potential PET-OMat, search for a special quasirandom structure, and its relaxation to start DFT from (64 atoms): 34 s on 4 vCPUs (AMD EPYC).", "r²SCAN relaxation, unconverged (64 atoms, 72 k-points, spin-polarised, 6 steps): 1.9 h on 32 vCPUs (AMD EPYC).", "r²SCAN relaxation, unconverged (64 atoms, 72 k-points, spin-polarised, 6 steps): 93 min on 16 vCPUs (AMD EPYC).", "Together these used 111 vCPU-hours.", "Its runs, timed or not, include those on its pure end members."]}}